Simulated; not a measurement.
{"step": "AlH3(N(CH3)3)* → AlH2(N(CH3)3)* + H*", "covered_by": "PF3*, 2 in the cell, or 2.1 a nm²", "face": "NiAl(110)", "about": "Part of a network of reactions for the thermal atomic layer deposition of NiAl on itself. The slab was cut from the crystal at rev-vdW-DF2's lattice (a = 2.881 Å), and is 6.2 Å thick, with its lowest 50% of atoms held and Al and Ni outermost. In rev-vdW-DF2 it had the lowest surface energy of 8 endings of 5 low-index faces that aren't polar, each in its smallest cell, at chemical potentials midway between those of the film's equilibria with its two neighbouring solids. In rev-vdW-DF2's tests of this slab with Cl, CO and an adatom, a finer k-mesh than the energies' moved an energy of adsorption by up to 0.02 eV (1.2%), a wider cell (where the site was the same) by 0.01 eV (1.1%), and more held layers by 0.04 eV (2.9%), where the percentages are of those energies' mean size.", "method": "Plane-wave PAW DFT in our DFT code. rev-vdW-DF2 made the structures and vibrations, from starts that learned potentials proposed, and r²SCAN+rVV10, optB88-vdW and RPBE are single points on those structures. optB88-vdW is close kin to rev-vdW-DF2, so their agreement shows little. RPBE has no dispersion, so it binds large fragments too weakly, to the slab and to each other. A star marks what is adsorbed. Energies are electronic, with no zero-point energy unless they say so. PET-MAD ran with D3 dispersion. The slab is Al32Ni32, with its lowest 32 atoms held, in a cell of 0.94 nm² by 25 Å, with a dipole correction. Its k-mesh is 2×2 shifted for structures and 3×3 for energies, which are extrapolated from a Gaussian smearing of 0.2 eV. Each energy had a search for lower electronic states. rev-vdW-DF2's also tested for a magnet, and the other methods have spin only where it found one. In a bond or a structure the slab's atoms are marked (s) and the layer's (l), and z is from the slab's highest atom under the layer alone. Atoms count as bonded within 1.22 times the sum of their covalent radii plus 0.1 Å, and hollows of different stacking aren't told apart. Wavenumbers are with the slab held still, so by the reduced mass the stretch of a bond to one of its atoms is too low, by up to about half where that atom is much the lighter. The layer is held still too, so the stretch of a heavy atom's bond to one of its light atoms can be several times too low. The layer's copies are spectators, and whatever the equation names is added to them. Every structure has that same count, which stay whole on the slab but are arranged anew, and its energy is taken against the layer alone, as its own search arranged it, which needn't be the lowest way. What is added can squeeze the spectators into the rest of a small cell, which can cost more than on a wide face at this coverage. Only a metal atom that is added, bare or in a complex, may bond to spectators, and not if one of its ligands is their like. Any other bond to one counts as another species, and so as another step. Whether such a layer would form, or last at a process's temperature, isn't tested here. Each reactant and product is at its lowest found, in a cell of its own with the whole layer. But AlH3(N(CH3)3)* was sought by landing the free molecule, so a lower form may lie behind a barrier. A path may pass through such a form, and the values still count from the given one.", "the_layer_alone_in_rev-vdW-DF2": {"copies_by_their_bonds": {"P to 1 Ni": 2}}, "search": "The learned potential PET-MAD began 18 scans and 40 guesses with the bonds half made, tried tops in 64 further arrangements of the spectators, and refined the lowest. DFT tried 3 of its lowest paths, and a lower one may exist. Moves between sites, of the spectators too, are taken to be faster than the step.", "known_errors": ["Against 15 barriers of small molecules on Ru, Rh, Ir and NiAl, derived from measurements (three are those of functionals that match molecular beams, one of them RPBE), the mean absolute error was 0.41 eV (46% of the mean size) in rev-vdW-DF2, 0.50 (55%) in r²SCAN+rVV10, 0.35 (39%) in optB88-vdW and 0.16 (18%) in RPBE. On average rev-vdW-DF2 put the 7 from the gas 0.56 eV (77%) too low, the 5 splittings on the surface 0.29 eV (31%) too low and the 3 recombinations 0.28 eV (22%) too high. In rev-vdW-DF2, 29 differences between them of over 0.2 eV (0.87 on average) were 58% off, and 86% had the right sign. So rev-vdW-DF2 missed our pass mark (0.2 eV and 25%, with differences under 50% off and 85% right in sign). RPBE met it. Trends between faces are barely tested. No measured case had a halogen, a precursor or a large ligand, or was on Mo or a silicide.", "In all 26 whole reactions that were checked against tabulated enthalpies (of metal halides, carbonyls and RuO₄), all four methods put the way from the gaseous precursor to the film too far uphill, by a mean 1.6 to 1.9 eV a molecule (47% to 57% of the mean size). Their spread doesn't show this error, and how it's shared among the steps is unknown.", "That check is of clean faces. Among spectators only two values were checked, water's binding among O on Ru and CO's barrier to burning among O on Rh (with 0.44 of a layer, against the measured 0.5), and the mean absolute error was 0.18 eV (20% of the mean size) in rev-vdW-DF2, 0.33 (37%) in r²SCAN+rVV10, 0.18 (21%) in optB88-vdW and 0.27 (30%) in RPBE. These are too few for a pass.", "A lower arrangement may exist. A fragment that is no step's reactant has seldom had such a start.", "Of 161 random states and tops on covered faces, a search twice as long from another seed found one lower by over 0.1 eV for 29 (18%), by 1.12 eV at most, and only a higher one for 25. It found one for 1 of the 2 that had none.", "In 14 random cases with no spin in the narrower cells, VASP's r²SCAN+rVV10 gave the saddles' heights over their two ends within 0.008 eV of this program's on average (1.0% of their mean size), and 0.04 eV at worst."], "outcome": "The top is a saddle that was converged on DFT's forces, with a negative curvature along its mode. DFT relaxations from its two sides gave the structures before and after it. Those could stop at 0.05 eV/Å, so either may be a shelf and no true minimum.", "top_above_the_reactants_eV": {"covered": {"rev-vdW-DF2": 0.07, "r²SCAN+rVV10": 0.01, "optB88-vdW": 0.11, "RPBE": 0.14, "range": "0.13 eV, of values near zero (0.10 eV without RPBE)"}, "clean": {"rev-vdW-DF2": 0.1, "r²SCAN+rVV10": 0.09, "optB88-vdW": 0.12, "RPBE": 0.1}}, "top_above_the_free_molecule_eV": {"covered": {"rev-vdW-DF2": -2.05, "r²SCAN+rVV10": -2.48, "optB88-vdW": -1.97, "RPBE": -0.83, "range": "1.65 eV, 90% of their mean size (0.51 eV without RPBE)", "signs": "agree"}, "clean": {"rev-vdW-DF2": -1.85, "r²SCAN+rVV10": -2.26, "optB88-vdW": -1.71, "RPBE": -0.95}}, "rise_of_the_top_from_the_clean_face_eV": {"rev-vdW-DF2": -0.2, "r²SCAN+rVV10": -0.22, "optB88-vdW": -0.26, "RPBE": 0.12, "range": "0.38 eV, 190% of their mean size (0.06 eV without RPBE)", "signs": "differ, but only by RPBE's"}, "entrance": "PET-MAD pressed the molecule through the layer onto the slab and lifted it off in several ways, and DFT relaxed only the highest point of the lowest one or two, with the height of its centre held and springs that keep its bonds from stretching far, which can raise it. A point whose layer then moved by over 0.8 Å is passed over, so the easiest way in may be lower. It lay 3.4 Å from the slab, and at -0.32 eV against the free molecule in rev-vdW-DF2. So no clear barrier over the gas was seen, but the potential may hide one further in.", "rates": {"about": "By transition-state theory, at kT/h over the highest in free energy of the top and the two sides, with no tunnelling, diffusion or count of equivalent paths. Where two fragments meet, a constant is per site, and is to be multiplied by both coverages. The adsorbate's atoms vibrate harmonically on a rigid slab, with imaginary modes and those under 50 cm⁻¹ raised to that, which understates the entropy of what is loosely bound. They leave out the layer's own vibrations and the entropy of its arrangements. The products apart have no energy here, so no rise to them is counted.", "°C": [200, 300, 400], "forward": {"rev-vdW-DF2_zero_point_change_to_the_top_eV": -0.02, "rev-vdW-DF2_prefactor_over_the_top_at_300_°C_per_s": "3.5e+12", "log10_rate_constant_per_s": {"rev-vdW-DF2": [12.0, 12.1, 12.2], "r²SCAN+rVV10": [12.7, 12.7, 12.7], "optB88-vdW": [11.6, 11.8, 11.9], "RPBE": [11.3, 11.6, 11.7], "range": [1.4, 1.1, 1.0], "range_without_RPBE": [1.1, 0.9, 0.8]}}, "from_the_gas": {"about": "Of an ideal gas that is trapped at every collision, and then either leaves or takes this step, on 15 sites a nm². It assumes a free way to where the path begins, which may be a ready hole in the layer, so the real chance may be orders of magnitude lower.", "collisions_per_site_and_s_at_10_Pa": [8600.0, 7800.0, 7200.0], "log10_chance_per_collision_if_the_way_in_is_free": {"rev-vdW-DF2": [0.0, 0.0, 0.0], "r²SCAN+rVV10": [0.0, 0.0, 0.0], "optB88-vdW": [0.0, 0.0, 0.0], "RPBE": [0.0, 0.0, 0.0], "range": [0.0, 0.0, 0.0], "range_without_RPBE": [0.0, 0.0, 0.0]}}}, "in_rev-vdW-DF2": {"apart": {"AlH3(N(CH3)3)*": "Al to 2 Al and 2 Ni; H to 1 Ni (×2)"}, "along_the_path": {"before": {"eV_against_the_top_on_the_structures_mesh": -0.02, "parting_Al1–H16_Å": 1.87, "bonded": "Al to 2 Al and 2 Ni; H to 1 Al; H to 1 Ni (×2)"}, "top": {"eV_against_the_top_on_the_structures_mesh": 0.0, "parting_Al1–H16_Å": 2.22, "bonded": "Al to 2 Al and 2 Ni; H to 1 Al; H to 1 Ni (×2)"}, "after": {"eV_against_the_top_on_the_structures_mesh": -0.15, "parting_Al1–H16_Å": 2.94, "bonded": "Al to 2 Al and 2 Ni; H to 1 Al; H to 1 Al and 2 Ni; H to 1 Ni"}}, "at_the_top": {"bonds_to_the_slab_Å": {"Al1–Ni(s)": [2.31, 2.38], "Al1–Al(s)": [2.62, 2.87], "H15–Al(s)": [1.88], "H16–Ni(s)": [1.54], "H17–Ni(s)": [1.59]}, "own_bonds_Å": {"Al1–N6": 2.0, "C2–N6": 1.49, "N6–C7": 1.49, "N6–C11": 1.49, "Al1–H15": 1.7, "Al1–H17": 1.77}, "bader_charge_e": 0.31, "bader_charges_e": {"Al1": 2.0, "C2": 0.27, "N6": -1.16, "C7": 0.26, "C11": 0.27}, "work_function_eV": {"the_layer_alone": 5.13, "with_it": 3.26}, "wavenumbers_cm-1": "266i 61 69 82 143 163 175 240 268 278 291 299 360 384 408 411 430 542 697 795 907 970 970 1034 1083 1085 1154 1221 1223 1225 1394 1396 1427 1429 1433 1434 1446 1455 1457 1463 1511 1663 2934 2940 2943 3016 3019 3029 3044 3059 3062", "to_the_nearest_spectators_Å": ["H15–P(l) 2.87", "H17–P(l) 3.03"], "structure_Å": "Al1 0.00 0.00 1.61; C2 -0.57 -0.49 4.37; H3 -0.97 -1.46 4.04; H4 -1.34 0.28 4.27; H5 -0.24 -0.56 5.42; N6 0.60 -0.13 3.51; C7 1.66 -1.17 3.64; H8 1.97 -1.25 4.69; H9 1.25 -2.14 3.30; H10 2.52 -0.91 3.01; C11 1.14 1.19 3.95; H12 2.01 1.46 3.33; H13 0.36 1.96 3.84; H14 1.45 1.13 5.01; H15 -1.36 1.02 1.76; H16 0.96 1.93 1.07; H17 -0.91 -1.52 1.49; Al(s) -1.68 1.06 -0.10; Al(s) 1.79 -1.40 -0.14; Ni(s) 1.02 1.04 -0.19; Ni(s) -0.77 -1.47 -0.09; P(l) -4.20 0.96 2.08; P(l) -2.53 -3.99 2.12"}}, "run_times": ["a search for a fragment's layers with the learned potential PET-MAD (96 atoms): 1,125 s on 16 vCPUs (AMD EPYC).", "anneals by molecular dynamics, and relaxations with a learned potential, and not DFT (72 atoms): 97 s on one shared H100.", "relaxations with a learned potential, and not DFT (72 atoms): 1 s on one shared H100.", "rev-vdW-DF2 relaxation of a slab in our DFT code, 5 runs (72 atoms): 40 to 88 s each on 16 vCPUs (AMD EPYC).", "rev-vdW-DF2 single point on a slab in our DFT code, with a search for lower electronic states, 4 runs (72 to 89 atoms): 29 to 520 s each on 16 vCPUs (AMD EPYC, Intel Xeon).", "a search for a fragment's poses with the learned potential PET-MAD (81 atoms): 918 s on 16 vCPUs (AMD EPYC).", "a search for a step's saddles with the learned potential PET-MAD, 2 runs (81 to 89 atoms): 377 to 1,036 s each on 16 vCPUs (AMD EPYC, Intel Xeon).", "a search for a fragment's poses among spectators with the learned potential PET-MAD (89 atoms): 1,105 s on 16 vCPUs (AMD EPYC).", "rev-vdW-DF2 search for a saddle and its ends in our DFT code, with the learned potential PET-MAD choosing the steps (89 atoms): 940 s on 16 vCPUs (AMD EPYC).", "r²SCAN+rVV10 single point on a slab in our DFT code, with a search for lower electronic states, 2 runs (72 to 89 atoms): 84 to 86 s each on 16 vCPUs (AMD EPYC).", "optB88-vdW single point on a slab in our DFT code, with a search for lower electronic states, 2 runs (72 to 89 atoms): 34 to 84 s each on 16 vCPUs (AMD EPYC, Intel Xeon).", "RPBE single point on a slab in our DFT code, with a search for lower electronic states, 2 runs (72 to 89 atoms): 60 to 74 s each on 16 vCPUs (Intel Xeon).", "rev-vdW-DF2 force constants of an adsorbate by finite differences in our DFT code, 3 runs (89 atoms): 402 to 413 s each on 16 vCPUs (AMD EPYC, Intel Xeon)."]}